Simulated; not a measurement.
{"formula": "Bi2P4O13", "space_group": "C2/c", "property": "shifts of the vibrations at Γ with pressure", "method": {"name": "harmonic modes at Γ, from force constants by perturbation theory in r²SCAN, in cells with 2% less and more volume, with the shape and atoms relaxed", "program": "The DFT code, with our own scripts for the modes and their slopes", "known_error": "In our tests on 14 insulators without moments, half of 62 measured slopes, all under 10 cm⁻¹ per GPa, were met within 0.4, and nine in ten within 1.1."}, "notes": ["A Grüneisen parameter is −d ln ν/d ln V, and a slope is that times the frequency over the bulk modulus, both at zero pressure and 0 K.", "In our tests, two codes' Grüneisen parameters differed by up to 0.15 for lines above 170 cm⁻¹, and mostly by up to 0.4 for those from 90 to 150, and none under 90 was compared. For a line near 90 cm⁻¹ that pressure softens fast, they were −5.9 and −4.4.", "Polar modes are taken at their transverse frequencies.", "The cell's angles change too, so the axes' changes needn't add up to the volume's.", "The vibrations are calculated without spin–orbit coupling, which can shift them with such heavy atoms.", "The remaining notes are on the crystal's structure and ground state.", "With spin–orbit coupling a gap in r²SCAN is usually too narrow, so it needn't be nearer the real one than the gap without."], "values": {"highest_mode_slope_cm-1_per_GPa": 7.0, "highest_mode_gruneisen_parameter": 0.27, "least_gruneisen_parameter_of_modes_from_50_cm-1": -0.3, "modes": [{"frequency_cm-1": 52, "symmetry": "Bu", "allowed_in": "infrared", "gruneisen_parameter": -0.3, "slope_cm-1_per_GPa": -0.3, "kinetic_energy_and_motion": "O 54%, Bi 42%"}, {"frequency_cm-1": 56, "symmetry": "Bu", "allowed_in": "infrared", "gruneisen_parameter": 1.2, "slope_cm-1_per_GPa": 1.3, "kinetic_energy_and_motion": "O 55%, Bi 38%"}, {"frequency_cm-1": 56, "symmetry": "Au", "allowed_in": "infrared", "gruneisen_parameter": 0.0, "slope_cm-1_per_GPa": 0.0, "kinetic_energy_and_motion": "Bi 76%, O 16%"}, {"frequency_cm-1": 57, "symmetry": "Bg", "allowed_in": "Raman", "gruneisen_parameter": 2.6, "slope_cm-1_per_GPa": 3.1, "kinetic_energy_and_motion": "Bi 48%, O 36%, P 16%"}, {"frequency_cm-1": 69, "symmetry": "Ag", "allowed_in": "Raman", "gruneisen_parameter": 1.7, "slope_cm-1_per_GPa": 2.4, "kinetic_energy_and_motion": "Bi 50%, O 30%, P 19%"}, {"frequency_cm-1": 72, "symmetry": "Bg", "allowed_in": "Raman", "gruneisen_parameter": 2.7, "slope_cm-1_per_GPa": 4.0, "kinetic_energy_and_motion": "O 49%, Bi 47%"}, {"frequency_cm-1": 79, "symmetry": "Ag", "allowed_in": "Raman", "gruneisen_parameter": 1.6, "slope_cm-1_per_GPa": 2.6, "kinetic_energy_and_motion": "Bi 94%"}, {"frequency_cm-1": 80, "symmetry": "Bg", "allowed_in": "Raman", "gruneisen_parameter": 1.6, "slope_cm-1_per_GPa": 2.5, "kinetic_energy_and_motion": "O 56%, P 25%, Bi 19%"}, {"frequency_cm-1": 88, "symmetry": "Bg", "allowed_in": "Raman", "gruneisen_parameter": 1.5, "slope_cm-1_per_GPa": 2.7, "kinetic_energy_and_motion": "Bi 71%, O 23%"}, {"frequency_cm-1": 90, "symmetry": "Au", "allowed_in": "infrared", "gruneisen_parameter": 1.6, "slope_cm-1_per_GPa": 2.9, "kinetic_energy_and_motion": "O 52%, Bi 29%, P 19%"}, {"frequency_cm-1": 91, "symmetry": "Ag", "allowed_in": "Raman", "gruneisen_parameter": 1.2, "slope_cm-1_per_GPa": 2.2, "kinetic_energy_and_motion": "Bi 73%, O 20%"}, {"frequency_cm-1": 95, "symmetry": "Bg", "allowed_in": "Raman", "gruneisen_parameter": 0.2, "slope_cm-1_per_GPa": 0.5, "kinetic_energy_and_motion": "O 47%, Bi 39%"}, {"frequency_cm-1": 97, "symmetry": "Bu", "allowed_in": "infrared", "gruneisen_parameter": 0.3, "slope_cm-1_per_GPa": 0.5, "kinetic_energy_and_motion": "O 58%, Bi 23%, P 19%"}, {"frequency_cm-1": 103, "symmetry": "Ag", "allowed_in": "Raman", "gruneisen_parameter": 1.4, "slope_cm-1_per_GPa": 2.9, "kinetic_energy_and_motion": "O 44%, Bi 39%, P 16%"}, {"frequency_cm-1": 113, "symmetry": "Bg", "allowed_in": "Raman", "gruneisen_parameter": -0.3, "slope_cm-1_per_GPa": -0.7, "kinetic_energy_and_motion": "O 66%, Bi 25%"}, {"frequency_cm-1": 119, "symmetry": "Bu", "allowed_in": "infrared", "gruneisen_parameter": 1.6, "slope_cm-1_per_GPa": 4.0, "kinetic_energy_and_motion": "O 54%, Bi 28%, P 19%"}, {"frequency_cm-1": 120, "symmetry": "Au", "allowed_in": "infrared", "gruneisen_parameter": 0.6, "slope_cm-1_per_GPa": 1.3, "kinetic_energy_and_motion": "O 55%, Bi 32%"}, {"frequency_cm-1": 127, "symmetry": "Bu", "allowed_in": "infrared", "gruneisen_parameter": 2.0, "slope_cm-1_per_GPa": 5.0, "kinetic_energy_and_motion": "O 72%, Bi 16%; bends P₄O₁₃ groups"}, {"frequency_cm-1": 129, "symmetry": "Ag", "allowed_in": "Raman", "gruneisen_parameter": 0.9, "slope_cm-1_per_GPa": 2.5, "kinetic_energy_and_motion": "O 69%, P 18%"}, {"frequency_cm-1": 130, "symmetry": "Au", "allowed_in": "infrared", "gruneisen_parameter": 2.0, "slope_cm-1_per_GPa": 5.2, "kinetic_energy_and_motion": "O 63%, Bi 28%; bends P₄O₁₃ groups"}, {"frequency_cm-1": 135, "symmetry": "Bu", "allowed_in": "infrared", "gruneisen_parameter": 1.5, "slope_cm-1_per_GPa": 4.2, "kinetic_energy_and_motion": "O 69%, Bi 16%, P 15%; bends P₄O₁₃ groups"}, {"frequency_cm-1": 138, "symmetry": "Bg", "allowed_in": "Raman", "gruneisen_parameter": 2.0, "slope_cm-1_per_GPa": 5.7, "kinetic_energy_and_motion": "O 85%; bends P₄O₁₃ groups"}, {"frequency_cm-1": 143, "symmetry": "Au", "allowed_in": "infrared", "gruneisen_parameter": 1.8, "slope_cm-1_per_GPa": 5.0, "kinetic_energy_and_motion": "O 51%, Bi 37%"}, {"frequency_cm-1": 146, "symmetry": "Bg", "allowed_in": "Raman", "gruneisen_parameter": 0.6, "slope_cm-1_per_GPa": 1.9, "kinetic_energy_and_motion": "O 52%, Bi 26%, P 22%"}, {"frequency_cm-1": 148, "symmetry": "Ag", "allowed_in": "Raman", "gruneisen_parameter": 0.9, "slope_cm-1_per_GPa": 2.8, "kinetic_energy_and_motion": "O 82%; bends P₄O₁₃ groups"}, {"frequency_cm-1": 160, "symmetry": "Ag", "allowed_in": "Raman", "gruneisen_parameter": 0.7, "slope_cm-1_per_GPa": 2.3, "kinetic_energy_and_motion": "O 76%; bends P₄O₁₃ groups"}, {"frequency_cm-1": 166, "symmetry": "Au", "allowed_in": "infrared", "gruneisen_parameter": 1.3, "slope_cm-1_per_GPa": 4.5, "kinetic_energy_and_motion": "O 64%, Bi 28%; bends P₄O₁₃ groups"}, {"frequency_cm-1": 177, "symmetry": "Bu", "allowed_in": "infrared", "gruneisen_parameter": 2.56, "slope_cm-1_per_GPa": 9.1, "kinetic_energy_and_motion": "O 76%, P 17%; stretches Bi–O"}, {"frequency_cm-1": 185, "symmetry": "Ag", "allowed_in": "Raman", "gruneisen_parameter": 1.61, "slope_cm-1_per_GPa": 6.0, "kinetic_energy_and_motion": "O 80%, P 17%; bends P₄O₁₃ groups"}, {"frequency_cm-1": 195, "symmetry": "Au", "allowed_in": "infrared", "gruneisen_parameter": 1.51, "slope_cm-1_per_GPa": 5.9, "kinetic_energy_and_motion": "O 96%; bends P₄O₁₃ groups"}, {"frequency_cm-1": 199, "symmetry": "Bg", "allowed_in": "Raman", "gruneisen_parameter": 1.62, "slope_cm-1_per_GPa": 6.5, "kinetic_energy_and_motion": "O 82%, P 16%; bends P₄O₁₃ groups"}, {"frequency_cm-1": 200, "symmetry": "Bu", "allowed_in": "infrared", "gruneisen_parameter": 1.22, "slope_cm-1_per_GPa": 4.9, "kinetic_energy_and_motion": "O 77%; bends P₄O₁₃ groups"}, {"frequency_cm-1": 206, "symmetry": "Au", "allowed_in": "infrared", "gruneisen_parameter": 1.0, "slope_cm-1_per_GPa": 4.2, "kinetic_energy_and_motion": "O 79%; bends P₄O₁₃ groups"}, {"frequency_cm-1": 220, "symmetry": "Bu", "allowed_in": "infrared", "gruneisen_parameter": 1.06, "slope_cm-1_per_GPa": 4.7, "kinetic_energy_and_motion": "O 81%; bends P₄O₁₃ groups"}, {"frequency_cm-1": 231, "symmetry": "Ag", "allowed_in": "Raman", "gruneisen_parameter": 1.3, "slope_cm-1_per_GPa": 6.1, "kinetic_energy_and_motion": "O 92%; bends P₄O₁₃ groups"}, {"frequency_cm-1": 233, "symmetry": "Bg", "allowed_in": "Raman", "gruneisen_parameter": 1.81, "slope_cm-1_per_GPa": 8.5, "kinetic_energy_and_motion": "O 78%, P 18%; stretches Bi–O"}, {"frequency_cm-1": 235, "symmetry": "Ag", "allowed_in": "Raman", "gruneisen_parameter": 1.22, "slope_cm-1_per_GPa": 5.8, "kinetic_energy_and_motion": "O 80%, P 18%; bends P₄O₁₃ groups"}, {"frequency_cm-1": 249, "symmetry": "Au", "allowed_in": "infrared", "gruneisen_parameter": 0.96, "slope_cm-1_per_GPa": 4.8, "kinetic_energy_and_motion": "O 77%, P 22%"}, {"frequency_cm-1": 259, "symmetry": "Au", "allowed_in": "infrared", "gruneisen_parameter": 0.36, "slope_cm-1_per_GPa": 1.9, "kinetic_energy_and_motion": "O 91%; bends P₄O₁₃ groups"}, {"frequency_cm-1": 267, "symmetry": "Bg", "allowed_in": "Raman", "gruneisen_parameter": 0.79, "slope_cm-1_per_GPa": 4.3, "kinetic_energy_and_motion": "O 73%, P 19%"}, {"frequency_cm-1": 268, "symmetry": "Ag", "allowed_in": "Raman", "gruneisen_parameter": 0.4, "slope_cm-1_per_GPa": 2.2, "kinetic_energy_and_motion": "O 94%; bends P₄O₁₃ groups"}, {"frequency_cm-1": 283, "symmetry": "Bu", "allowed_in": "infrared", "gruneisen_parameter": 0.35, "slope_cm-1_per_GPa": 2.0, "kinetic_energy_and_motion": "O 93%; bends P₄O₁₃ groups"}, {"frequency_cm-1": 284, "symmetry": "Bg", "allowed_in": "Raman", "gruneisen_parameter": 0.46, "slope_cm-1_per_GPa": 2.6, "kinetic_energy_and_motion": "O 92%; bends P₄O₁₃ groups"}, {"frequency_cm-1": 308, "symmetry": "Au", "allowed_in": "infrared", "gruneisen_parameter": 0.35, "slope_cm-1_per_GPa": 2.2, "kinetic_energy_and_motion": "O 92%; bends P₄O₁₃ groups"}, {"frequency_cm-1": 313, "symmetry": "Ag", "allowed_in": "Raman", "gruneisen_parameter": 0.34, "slope_cm-1_per_GPa": 2.2, "kinetic_energy_and_motion": "O 92%; bends P₄O₁₃ groups"}, {"frequency_cm-1": 319, "symmetry": "Bu", "allowed_in": "infrared", "gruneisen_parameter": 0.54, "slope_cm-1_per_GPa": 3.5, "kinetic_energy_and_motion": "O 86%; bends P₄O₁₃ groups"}, {"frequency_cm-1": 320, "symmetry": "Bg", "allowed_in": "Raman", "gruneisen_parameter": 0.58, "slope_cm-1_per_GPa": 3.8, "kinetic_energy_and_motion": "O 86%; bends P₄O₁₃ groups"}, {"frequency_cm-1": 327, "symmetry": "Ag", "allowed_in": "Raman", "gruneisen_parameter": 0.44, "slope_cm-1_per_GPa": 2.9, "kinetic_energy_and_motion": "O 90%; bends P₄O₁₃ groups"}, {"frequency_cm-1": 336, "symmetry": "Au", "allowed_in": "infrared", "gruneisen_parameter": 0.2, "slope_cm-1_per_GPa": 1.3, "kinetic_energy_and_motion": "O 87%; bends P₄O₁₃ groups"}, {"frequency_cm-1": 364, "symmetry": "Bg", "allowed_in": "Raman", "gruneisen_parameter": 0.31, "slope_cm-1_per_GPa": 2.2, "kinetic_energy_and_motion": "O 91%; bends P₄O₁₃ groups"}, {"frequency_cm-1": 367, "symmetry": "Bu", "allowed_in": "infrared", "gruneisen_parameter": 0.31, "slope_cm-1_per_GPa": 2.3, "kinetic_energy_and_motion": "O 91%; bends P₄O₁₃ groups"}, {"frequency_cm-1": 369, "symmetry": "Ag", "allowed_in": "Raman", "gruneisen_parameter": 0.24, "slope_cm-1_per_GPa": 1.8, "kinetic_energy_and_motion": "O 95%; bends P₄O₁₃ groups"}, {"frequency_cm-1": 370, "symmetry": "Au", "allowed_in": "infrared", "gruneisen_parameter": 0.19, "slope_cm-1_per_GPa": 1.4, "kinetic_energy_and_motion": "O 95%; bends P₄O₁₃ groups"}, {"frequency_cm-1": 402, "symmetry": "Bu", "allowed_in": "infrared", "gruneisen_parameter": 0.27, "slope_cm-1_per_GPa": 2.2, "kinetic_energy_and_motion": "O 90%; bends P₄O₁₃ groups"}, {"frequency_cm-1": 404, "symmetry": "Bg", "allowed_in": "Raman", "gruneisen_parameter": 0.23, "slope_cm-1_per_GPa": 1.9, "kinetic_energy_and_motion": "O 90%; bends P₄O₁₃ groups"}, {"frequency_cm-1": 427, "symmetry": "Ag", "allowed_in": "Raman", "gruneisen_parameter": 0.39, "slope_cm-1_per_GPa": 3.3, "kinetic_energy_and_motion": "O 91%; bends P₄O₁₃ groups"}, {"frequency_cm-1": 432, "symmetry": "Au", "allowed_in": "infrared", "gruneisen_parameter": 0.45, "slope_cm-1_per_GPa": 3.9, "kinetic_energy_and_motion": "O 90%; bends P₄O₁₃ groups"}, {"frequency_cm-1": 435, "symmetry": "Bg", "allowed_in": "Raman", "gruneisen_parameter": 0.27, "slope_cm-1_per_GPa": 2.4, "kinetic_energy_and_motion": "O 94%; bends P₄O₁₃ groups"}, {"frequency_cm-1": 442, "symmetry": "Bu", "allowed_in": "infrared", "gruneisen_parameter": 0.3, "slope_cm-1_per_GPa": 2.6, "kinetic_energy_and_motion": "O 88%; bends P₄O₁₃ groups"}, {"frequency_cm-1": 449, "symmetry": "Ag", "allowed_in": "Raman", "gruneisen_parameter": 0.17, "slope_cm-1_per_GPa": 1.6, "kinetic_energy_and_motion": "O 76%, P 23%; bends P₄O₁₃ groups"}, {"frequency_cm-1": 452, "symmetry": "Au", "allowed_in": "infrared", "gruneisen_parameter": 0.25, "slope_cm-1_per_GPa": 2.2, "kinetic_energy_and_motion": "O 77%, P 23%; bends P₄O₁₃ groups"}, {"frequency_cm-1": 463, "symmetry": "Bu", "allowed_in": "infrared", "gruneisen_parameter": 0.2, "slope_cm-1_per_GPa": 1.9, "kinetic_energy_and_motion": "O 72%, P 28%; bends P₄O₁₃ groups"}, {"frequency_cm-1": 473, "symmetry": "Bg", "allowed_in": "Raman", "gruneisen_parameter": 0.1, "slope_cm-1_per_GPa": 1.0, "kinetic_energy_and_motion": "O 69%, P 30%; bends P₄O₁₃ groups"}, {"frequency_cm-1": 485, "symmetry": "Ag", "allowed_in": "Raman", "gruneisen_parameter": 0.19, "slope_cm-1_per_GPa": 1.9, "kinetic_energy_and_motion": "O 68%, P 31%; bends P₄O₁₃ groups"}, {"frequency_cm-1": 487, "symmetry": "Au", "allowed_in": "infrared", "gruneisen_parameter": 0.2, "slope_cm-1_per_GPa": 1.9, "kinetic_energy_and_motion": "O 66%, P 33%; bends P₄O₁₃ groups"}, {"frequency_cm-1": 501, "symmetry": "Bu", "allowed_in": "infrared", "gruneisen_parameter": 0.14, "slope_cm-1_per_GPa": 1.4, "kinetic_energy_and_motion": "O 65%, P 34%; bends P₄O₁₃ groups"}, {"frequency_cm-1": 504, "symmetry": "Bu", "allowed_in": "infrared", "gruneisen_parameter": 0.14, "slope_cm-1_per_GPa": 1.4, "kinetic_energy_and_motion": "O 69%, P 31%; bends P₄O₁₃ groups"}, {"frequency_cm-1": 504, "symmetry": "Bg", "allowed_in": "Raman", "gruneisen_parameter": 0.24, "slope_cm-1_per_GPa": 2.4, "kinetic_energy_and_motion": "O 64%, P 36%; bends P₄O₁₃ groups"}, {"frequency_cm-1": 510, "symmetry": "Bg", "allowed_in": "Raman", "gruneisen_parameter": 0.16, "slope_cm-1_per_GPa": 1.6, "kinetic_energy_and_motion": "O 67%, P 33%; bends P₄O₁₃ groups"}, {"frequency_cm-1": 522, "symmetry": "Au", "allowed_in": "infrared", "gruneisen_parameter": 0.16, "slope_cm-1_per_GPa": 1.6, "kinetic_energy_and_motion": "O 77%, P 23%; bends P₄O₁₃ groups"}, {"frequency_cm-1": 527, "symmetry": "Ag", "allowed_in": "Raman", "gruneisen_parameter": 0.17, "slope_cm-1_per_GPa": 1.8, "kinetic_energy_and_motion": "O 74%, P 25%; bends P₄O₁₃ groups"}, {"frequency_cm-1": 552, "symmetry": "Bg", "allowed_in": "Raman", "gruneisen_parameter": 0.11, "slope_cm-1_per_GPa": 1.2, "kinetic_energy_and_motion": "O 75%, P 25%; bends P₄O₁₃ groups"}, {"frequency_cm-1": 562, "symmetry": "Ag", "allowed_in": "Raman", "gruneisen_parameter": 0.15, "slope_cm-1_per_GPa": 1.7, "kinetic_energy_and_motion": "O 72%, P 28%; bends P₄O₁₃ groups"}, {"frequency_cm-1": 562, "symmetry": "Bu", "allowed_in": "infrared", "gruneisen_parameter": 0.14, "slope_cm-1_per_GPa": 1.6, "kinetic_energy_and_motion": "O 67%, P 32%; bends P₄O₁₃ groups"}, {"frequency_cm-1": 567, "symmetry": "Au", "allowed_in": "infrared", "gruneisen_parameter": 0.18, "slope_cm-1_per_GPa": 2.0, "kinetic_energy_and_motion": "O 76%, P 23%; bends P₄O₁₃ groups"}, {"frequency_cm-1": 578, "symmetry": "Ag", "allowed_in": "Raman", "gruneisen_parameter": 0.1, "slope_cm-1_per_GPa": 1.1, "kinetic_energy_and_motion": "O 72%, P 28%; bends P₄O₁₃ groups"}, {"frequency_cm-1": 579, "symmetry": "Au", "allowed_in": "infrared", "gruneisen_parameter": 0.07, "slope_cm-1_per_GPa": 0.9, "kinetic_energy_and_motion": "O 71%, P 28%; bends P₄O₁₃ groups"}, {"frequency_cm-1": 580, "symmetry": "Bg", "allowed_in": "Raman", "gruneisen_parameter": 0.11, "slope_cm-1_per_GPa": 1.3, "kinetic_energy_and_motion": "O 78%, P 21%; bends P₄O₁₃ groups"}, {"frequency_cm-1": 580, "symmetry": "Bu", "allowed_in": "infrared", "gruneisen_parameter": 0.13, "slope_cm-1_per_GPa": 1.5, "kinetic_energy_and_motion": "O 79%, P 20%; bends P₄O₁₃ groups"}, {"frequency_cm-1": 668, "symmetry": "Ag", "allowed_in": "Raman", "gruneisen_parameter": 0.27, "slope_cm-1_per_GPa": 3.6, "kinetic_energy_and_motion": "P 52%, O 48%; stretches P–O symmetrically"}, {"frequency_cm-1": 671, "symmetry": "Au", "allowed_in": "infrared", "gruneisen_parameter": 0.26, "slope_cm-1_per_GPa": 3.5, "kinetic_energy_and_motion": "P 50%, O 50%; stretches P–O symmetrically"}, {"frequency_cm-1": 731, "symmetry": "Bu", "allowed_in": "infrared", "gruneisen_parameter": 0.28, "slope_cm-1_per_GPa": 4.2, "kinetic_energy_and_motion": "P 58%, O 42%; stretches P–O"}, {"frequency_cm-1": 733, "symmetry": "Bg", "allowed_in": "Raman", "gruneisen_parameter": 0.27, "slope_cm-1_per_GPa": 3.9, "kinetic_energy_and_motion": "P 59%, O 41%; stretches P–O"}, {"frequency_cm-1": 781, "symmetry": "Au", "allowed_in": "infrared", "gruneisen_parameter": 0.26, "slope_cm-1_per_GPa": 4.0, "kinetic_energy_and_motion": "P 64%, O 36%; stretches P–O"}, {"frequency_cm-1": 787, "symmetry": "Ag", "allowed_in": "Raman", "gruneisen_parameter": 0.24, "slope_cm-1_per_GPa": 3.9, "kinetic_energy_and_motion": "P 64%, O 36%; stretches P–O"}, {"frequency_cm-1": 940, "symmetry": "Bu", "allowed_in": "infrared", "gruneisen_parameter": 0.19, "slope_cm-1_per_GPa": 3.5, "kinetic_energy_and_motion": "O 85%; stretches P–O antisymmetrically"}, {"frequency_cm-1": 946, "symmetry": "Bg", "allowed_in": "Raman", "gruneisen_parameter": 0.23, "slope_cm-1_per_GPa": 4.3, "kinetic_energy_and_motion": "O 85%, P 15%; stretches P–O antisymmetrically"}, {"frequency_cm-1": 984, "symmetry": "Au", "allowed_in": "infrared", "gruneisen_parameter": 0.36, "slope_cm-1_per_GPa": 7.1, "kinetic_energy_and_motion": "O 79%, P 21%; stretches P–O"}, {"frequency_cm-1": 992, "symmetry": "Ag", "allowed_in": "Raman", "gruneisen_parameter": 0.36, "slope_cm-1_per_GPa": 7.2, "kinetic_energy_and_motion": "O 77%, P 23%; stretches P–O"}, {"frequency_cm-1": 1007, "symmetry": "Bu", "allowed_in": "infrared", "gruneisen_parameter": 0.22, "slope_cm-1_per_GPa": 4.5, "kinetic_energy_and_motion": "O 78%, P 22%; stretches P–O"}, {"frequency_cm-1": 1027, "symmetry": "Bg", "allowed_in": "Raman", "gruneisen_parameter": 0.23, "slope_cm-1_per_GPa": 4.7, "kinetic_energy_and_motion": "O 76%, P 24%; stretches P–O"}, {"frequency_cm-1": 1049, "symmetry": "Au", "allowed_in": "infrared", "gruneisen_parameter": 0.28, "slope_cm-1_per_GPa": 6.0, "kinetic_energy_and_motion": "O 61%, P 39%; stretches P–O antisymmetrically"}, {"frequency_cm-1": 1052, "symmetry": "Bu", "allowed_in": "infrared", "gruneisen_parameter": 0.26, "slope_cm-1_per_GPa": 5.6, "kinetic_energy_and_motion": "O 64%, P 36%; stretches P–O antisymmetrically"}, {"frequency_cm-1": 1057, "symmetry": "Bg", "allowed_in": "Raman", "gruneisen_parameter": 0.21, "slope_cm-1_per_GPa": 4.4, "kinetic_energy_and_motion": "O 82%, P 18%; stretches P–O"}, {"frequency_cm-1": 1058, "symmetry": "Ag", "allowed_in": "Raman", "gruneisen_parameter": 0.25, "slope_cm-1_per_GPa": 5.4, "kinetic_energy_and_motion": "O 69%, P 31%; stretches P–O antisymmetrically"}, {"frequency_cm-1": 1065, "symmetry": "Bu", "allowed_in": "infrared", "gruneisen_parameter": 0.18, "slope_cm-1_per_GPa": 3.8, "kinetic_energy_and_motion": "O 89%; stretches P–O"}, {"frequency_cm-1": 1070, "symmetry": "Bg", "allowed_in": "Raman", "gruneisen_parameter": 0.23, "slope_cm-1_per_GPa": 5.0, "kinetic_energy_and_motion": "O 71%, P 29%; stretches P–O antisymmetrically"}, {"frequency_cm-1": 1070, "symmetry": "Au", "allowed_in": "infrared", "gruneisen_parameter": 0.22, "slope_cm-1_per_GPa": 4.7, "kinetic_energy_and_motion": "O 88%; stretches P–O"}, {"frequency_cm-1": 1071, "symmetry": "Ag", "allowed_in": "Raman", "gruneisen_parameter": 0.22, "slope_cm-1_per_GPa": 4.8, "kinetic_energy_and_motion": "O 81%, P 19%; stretches P–O"}, {"frequency_cm-1": 1087, "symmetry": "Bu", "allowed_in": "infrared", "gruneisen_parameter": 0.17, "slope_cm-1_per_GPa": 3.7, "kinetic_energy_and_motion": "O 78%, P 22%; stretches P–O"}, {"frequency_cm-1": 1090, "symmetry": "Bg", "allowed_in": "Raman", "gruneisen_parameter": 0.21, "slope_cm-1_per_GPa": 4.6, "kinetic_energy_and_motion": "O 80%, P 20%; stretches P–O"}, {"frequency_cm-1": 1119, "symmetry": "Ag", "allowed_in": "Raman", "gruneisen_parameter": 0.34, "slope_cm-1_per_GPa": 7.8, "kinetic_energy_and_motion": "O 63%, P 37%; stretches P–O antisymmetrically"}, {"frequency_cm-1": 1128, "symmetry": "Au", "allowed_in": "infrared", "gruneisen_parameter": 0.29, "slope_cm-1_per_GPa": 6.5, "kinetic_energy_and_motion": "O 65%, P 35%; stretches P–O"}, {"frequency_cm-1": 1134, "symmetry": "Au", "allowed_in": "infrared", "gruneisen_parameter": 0.3, "slope_cm-1_per_GPa": 6.8, "kinetic_energy_and_motion": "O 66%, P 34%; stretches P–O"}, {"frequency_cm-1": 1137, "symmetry": "Ag", "allowed_in": "Raman", "gruneisen_parameter": 0.28, "slope_cm-1_per_GPa": 6.3, "kinetic_energy_and_motion": "O 70%, P 30%; stretches P–O"}, {"frequency_cm-1": 1137, "symmetry": "Bu", "allowed_in": "infrared", "gruneisen_parameter": 0.32, "slope_cm-1_per_GPa": 7.3, "kinetic_energy_and_motion": "O 58%, P 42%; stretches P–O antisymmetrically"}, {"frequency_cm-1": 1180, "symmetry": "Bg", "allowed_in": "Raman", "gruneisen_parameter": 0.0, "slope_cm-1_per_GPa": 0.1, "kinetic_energy_and_motion": "O 55%, P 45%; stretches P–O antisymmetrically"}, {"frequency_cm-1": 1185, "symmetry": "Ag", "allowed_in": "Raman", "gruneisen_parameter": -0.05, "slope_cm-1_per_GPa": -1.2, "kinetic_energy_and_motion": "O 54%, P 46%; stretches P–O antisymmetrically"}, {"frequency_cm-1": 1195, "symmetry": "Bu", "allowed_in": "infrared", "gruneisen_parameter": 0.07, "slope_cm-1_per_GPa": 1.7, "kinetic_energy_and_motion": "O 55%, P 45%; stretches P–O antisymmetrically"}, {"frequency_cm-1": 1201, "symmetry": "Au", "allowed_in": "infrared", "gruneisen_parameter": 0.02, "slope_cm-1_per_GPa": 0.5, "kinetic_energy_and_motion": "O 54%, P 46%; stretches P–O antisymmetrically"}, {"frequency_cm-1": 1262, "symmetry": "Bg", "allowed_in": "Raman", "gruneisen_parameter": 0.27, "slope_cm-1_per_GPa": 7.0, "kinetic_energy_and_motion": "O 59%, P 41%; stretches P–O antisymmetrically"}], "bulk_modulus_GPa": 50, "percent_change_of_axes_for_1_percent_of_volume": {"a": 0.33, "b": 0.32, "c": 0.26}}, "structure": {"cell": {"a": 12.035, "b": 6.906, "c": 13.291, "beta": 106.4}, "sites": [["Bi", "8f", 0.1963, -0.0003, 0.0597], ["P", "8f", 0.0105, 0.3569, 0.3632], ["P", "8f", 0.2303, 0.4942, 0.1592], ["O", "4e", 0, 0.267, 0.25], ["O", "8f", 0.0018, 0.1941, 0.4343], ["O", "8f", 0.0966, 0.4994, 0.1569], ["O", "8f", 0.112, 0.4926, 0.3935], ["O", "8f", 0.1999, 0.0061, 0.7272], ["O", "8f", 0.2476, 0.1802, 0.9025], ["O", "8f", 0.249, 0.3276, 0.5988]], "relaxed_in": "r²SCAN", "starting_structure": "a measured one from the Crystallography Open Database"}, "ground_state": {"method": "r²SCAN", "program": "dft", "energy_above_hull_meV_per_atom": 0, "magnetic_order": "none"}, "notes_on_the_results": {"notes": ["A separate calculation of its harmonic spectrum, by frozen waves, found no imaginary mode at its own wavevectors.", "The remaining notes are on the crystal's structure and ground state.", "Without spin–orbit coupling, a wide gap in r²SCAN of an oxide of Bi is typically within about 10% of the measured edge of absorption."]}, "run_times": {"this_property": ["r²SCAN relaxation in a fixed cell, 7 runs (38 atoms, 72 k-points): from 23 s (1 step) to 69 s (7 steps) on 16 vCPUs (AMD EPYC), summing to 5.6 min.", "r²SCAN DFPT Γ-point phonons with their ground state, 3 runs (38 atoms, 24 k-points): 58 s to 2.5 min each on 16 vCPUs, summing to 5.8 min.", "Together these used 3.0 vCPU-hours."]}}